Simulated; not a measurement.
{"material": "amorphous SiO₂/largely crystalline HfO₂ with an oxide layer of 75% Ho and 25% Ti", "family": "dipole layers between amorphous silica and largely crystalline hafnia", "design": {"dopant": "Ti", "codopant": "Ho", "share": 75}, "added_cations_1e14_per_cm2": {"Ho": 5.44, "Ti": 1.81}, "method": "Learned potentials made this structure. NEP89 quenched the two films, and PET-MAD relaxed them, and then, with every mass set to 25 u, melted the middle of the stack at 5000 K, held it at 3200 K for 4.5 ps, cooled it to 1400 K in 9 ps and then to 100 K, and relaxed it. r²SCAN in our DFT code at 500 eV (PAW, Γ point, dipole correction) then relaxed it for up to 12 steps, towards 0.12 eV/Å. Atoms tagged 0 stayed where the potentials put them, and those tagged 2 moved as one body. The undoped stacks' and crystalline oxides' values were calculated beforehand in our DFT code, with the same PAW files. A threshold shift is the vacuum step of a blank, which is the same stack with a layer of HfO₂, less this stack's. The learned potential is poor for open 4f shells, so it melted Y in place of Ho, and only the DFT relaxation tells the two apart. There Ho is trivalent, with its 4f electrons held in the core, so their levels are left out of the gap.", "check_against_measurements": "This method missed its check: for six elements, differences between mean shifts were 0.32 V off, where 0.25 was allowed and predicting no change gives 0.44. That supports a large change's direction, and not its size. The other quantities are unchecked. No measured shift was compared for Ho. Measured with Ti alone, in other stacks: about +0.25 V for 1 nm of its oxide (Maeng et al., Applied Physics Letters 96, 082905, 2010).", "limits": "There is no silicon channel, gate metal or fixed charge, and the layer was put at the interface by hand. The potentials have no explicit long-range electrostatics. PET-MAD's energies favour large dipoles more than r²SCAN's do, so it probably exaggerates differences between layers. The slab's free faces can set its gap. The melt's height is fixed by an assumed volume for each oxide, which the added thickness mostly repeats.", "note": "This is one small glass. Its step scatters from glass to glass by 0.6 to 1.2 V, depending on the layer, so only the mean of many is a prediction. A state's shares are as our DFT code divides it among the atoms, and another division would give other shares.", "caution": "Some of these results are doubtful; see the notes after them.", "zero_of_the_shifts": "The blank only adds HfO₂ to HfO₂, which should shift nothing, yet its vacuum step lies 0.26 ± 0.05 V from that of the stack with no layer, for an unknown cause. So the zero of these shifts is unsure by about that much, and those from the blank were mostly more negative than the measured ones. This layer's mean shift is negative from the blank and positive from the stack with no layer, so the calculation doesn't show which way it moves a threshold.", "threshold_shift_of_all_cells_V": {"mean": -0.199, "standard_error": 0.074, "cells": 127, "mean_from_the_stack_with_no_layer": 0.061}, "r2SCAN": {"vacuum_step_hafnia_less_silica_eV": -1.572, "slab_gap_eV": 3.77, "highest_filled_state_shares": {"Si": 0.0, "O": 0.94, "Hf": 0.04, "Ho": 0.01, "Ti": 0.0}, "lowest_empty_state_shares": {"Si": 0.0, "O": 0.22, "Hf": 0.05, "Ho": 0.01, "Ti": 0.71}, "threshold_shift_V": 0.064, "largest_force_left_eV_per_angstrom": 0.108, "dopants": {"Ho": {"effective_coordination_number": 5.02, "oxygen_bond_angstrom": 2.226, "share_of_its_oxygens_on_Si": 0.42, "share_of_its_oxygens_on_Hf": 0.54}, "Ti": {"effective_coordination_number": 3.8, "oxygen_bond_angstrom": 1.829, "share_of_its_oxygens_on_Si": 0.25, "share_of_its_oxygens_on_Hf": 0.62}}, "Si_O_Si_bridges": 43, "oxygens_on_one_Si": 10, "O_O_bonds": 0}, "structure_from_the_learned_potentials": {"cell_angstrom": [10.5, 10.5, 29.0], "elements": "Si O O O O O O Si O Si O O Si O Si Si O O O O O O O Si O Si Si Si O Si O O Si O Si O O O Si Si O O O O O O Si Si O O O O O O Si Si O O O O O Si Si O O O O Si O Si O Si O Hf Hf O Hf Hf Hf O O Hf Hf O O Hf Hf O Hf O O O O O O O Hf O Hf Hf O O O Hf O O O O O O Hf O O Hf O O O Hf O O O Hf O O O Hf O Hf O O O O O O O Hf Hf O Hf Hf O O O O Ho O O O O O O Ho O O Ho Ho O Ti O O Ho Ho Ti O O", "tags": "000101010101000101100110101010011100000101101001111000110010110010111110122221212221221211212122211112212211221111111222222112211121212112212111111111111111111111111", "positions_angstrom": [[4.192, 7.309, 6.155], [10.113, 2.678, 6.831], [5.676, 0.878, 5.033], [3.815, 5.728, 11.542], [7.445, 2.252, 6.538], [3.626, 8.024, 12.821], [2.158, 2.069, 6.309], [7.65, 1.537, 12.114], [2.629, 6.923, 5.927], [6.217, 10.495, 14.206], [1.363, 6.406, 8.255], [2.46, 7.667, 10.332], [7.486, 5.762, 8.489], [6.693, 7.176, 8.376], [5.198, 10.013, 5.852], [8.581, 0.283, 9.668], [8.448, 8.192, 6.288], [7.781, 5.145, 9.943], [8.368, 8.306, 11.666], [10.499, 6.681, 5.888], [5.989, 3.708, 5.165], [3.495, 3.406, 10.092], [10.352, 7.992, 9.688], [3.377, 1.341, 7.105], [10.381, 0.043, 14.738], [1.363, 6.176, 6.628], [8.925, 0.672, 14.695], [5.959, 2.256, 5.915], [5.744, 9.033, 13.689], [1.162, 3.162, 6.991], [6.44, 9.789, 6.873], [7.3, 5.368, 12.541], [1.102, 6.959, 9.742], [9.835, 10.312, 10.648], [8.837, 1.728, 7.135], [5.156, 6.067, 5.795], [8.263, 9.516, 8.691], [6.666, 4.734, 7.535], [5.213, 7.354, 8.993], [0.564, 6.667, 12.467], [4.788, 8.552, 5.249], [5.714, 3.908, 10.971], [4.812, 5.728, 9.258], [4.737, 2.256, 7.015], [7.465, 0.685, 10.776], [1.644, 3.34, 8.546], [6.424, 5.077, 5.941], [4.521, 8.001, 14.219], [7.996, 3.101, 11.78], [1.782, 6.097, 13.352], [3.185, 1.804, 16.769], [8.926, 6.031, 7.806], [8.643, 1.626, 8.743], [3.774, 10.405, 6.521], [4.402, 4.673, 10.424], [7.174, 4.453, 11.265], [4.245, 7.67, 7.752], [7.83, 5.786, 5.44], [4.968, 8.0, 10.461], [1.404, 4.589, 6.304], [0.455, 8.319, 12.196], [9.788, 8.688, 11.06], [8.938, 6.659, 6.295], [8.978, 0.225, 6.523], [8.355, 1.885, 15.613], [2.813, 1.052, 8.602], [0.693, 5.943, 10.967], [2.377, 2.329, 9.591], [1.613, 1.711, 10.83], [3.693, 7.36, 11.347], [6.391, 1.169, 13.046], [8.029, 9.513, 7.081], [2.471, 3.891, 15.315], [9.508, 1.503, 23.541], [4.26, 9.336, 22.44], [0.761, 7.897, 23.964], [6.009, 1.501, 23.541], [1.087, 3.592, 16.84], [9.508, 6.752, 23.539], [4.263, 9.602, 20.194], [2.51, 8.22, 22.147], [7.758, 9.339, 22.443], [2.509, 6.749, 23.536], [4.264, 4.558, 20.332], [0.756, 5.456, 23.906], [0.759, 4.085, 22.438], [9.606, 5.128, 19.869], [7.754, 5.459, 23.913], [2.432, 0.364, 19.834], [6.057, 9.704, 18.105], [7.76, 2.651, 23.967], [7.74, 10.049, 14.675], [6.009, 2.972, 22.151], [4.028, 1.588, 19.489], [7.76, 7.9, 23.967], [4.258, 7.897, 23.965], [7.757, 4.089, 22.441], [10.301, 4.638, 18.062], [7.618, 8.318, 18.448], [5.817, 0.367, 19.705], [7.662, 9.837, 20.231], [2.509, 2.969, 22.146], [4.257, 2.648, 23.965], [0.84, 8.055, 18.633], [7.754, 0.21, 23.915], [9.497, 0.25, 21.956], [8.75, 1.714, 18.694], [5.939, 7.324, 19.241], [0.761, 2.648, 23.965], [2.504, 0.245, 21.955], [2.36, 5.34, 19.799], [8.551, 6.549, 18.912], [2.737, 7.022, 18.7], [3.935, 2.218, 14.859], [0.822, 1.404, 19.648], [5.276, 4.92, 18.035], [0.448, 1.816, 16.763], [0.759, 9.336, 22.439], [9.508, 8.224, 22.152], [6.004, 0.248, 21.955], [0.756, 0.206, 23.908], [4.259, 4.086, 22.438], [2.506, 5.495, 21.954], [0.591, 6.598, 19.954], [7.721, 4.355, 20.317], [6.009, 6.749, 23.54], [6.003, 5.498, 21.953], [6.057, 5.437, 19.785], [9.534, 9.283, 18.434], [0.817, 9.429, 20.331], [4.259, 0.206, 23.911], [8.975, 1.274, 13.091], [6.01, 8.222, 22.152], [6.186, 1.996, 18.313], [9.496, 5.499, 21.954], [4.357, 3.014, 17.931], [9.657, 0.296, 19.785], [9.508, 2.973, 22.152], [2.509, 1.5, 23.538], [9.191, 5.889, 16.756], [4.258, 5.455, 23.91], [3.645, 3.319, 13.163], [8.016, 5.605, 15.036], [0.821, 4.133, 20.412], [4.226, 8.416, 17.929], [5.415, 6.654, 14.357], [2.262, 9.644, 18.097], [5.2, 3.35, 16.007], [2.451, 0.932, 14.218], [0.689, 3.298, 13.16], [7.458, 7.355, 16.733], [1.64, 0.226, 16.12], [9.687, 6.26, 13.169], [2.575, 4.053, 18.241], [7.606, 7.283, 13.459], [0.909, 1.122, 12.702], [7.809, 4.205, 17.262], [7.78, 2.428, 17.39], [0.116, 7.286, 16.972], [3.863, 8.4, 15.641], [6.09, 5.354, 16.024], [9.174, 4.232, 13.783], [2.192, 4.283, 13.561], [10.339, 4.602, 15.576], [5.203, 0.653, 15.208]]}, "structure_after_r2SCAN": {"cell_angstrom": [10.5, 10.5, 29.0], "elements": "Si O O O O O O Si O Si O O Si O Si Si O O O O O O O Si O Si Si Si O Si O O Si O Si O O O Si Si O O O O O O Si Si O O O O O O Si Si O O O O O Si Si O O O O Si O Si O Si O Hf Hf O Hf Hf Hf O O Hf Hf O O Hf Hf O Hf O O O O O O O Hf O Hf Hf O O O Hf O O O O O O Hf O O Hf O O O Hf O O O Hf O O O Hf O Hf O O O O O O O Hf Hf O Hf Hf O O O O Ho O O O O O O Ho O O Ho Ho O Ti O O Ho Ho Ti O O", "tags": "000101010101000101100110101010011100000101101001111000110010110010111110122221212221221211212122211112212211221111111222222112211121212112212111111111111111111111111", "positions_angstrom": [[4.192, 7.309, 6.155], [10.113, 2.678, 6.831], [5.676, 0.878, 5.033], [3.754, 5.779, 11.512], [7.445, 2.252, 6.538], [3.67, 8.13, 12.779], [2.158, 2.069, 6.309], [7.596, 1.558, 12.055], [2.629, 6.923, 5.927], [6.145, 10.649, 14.231], [1.363, 6.406, 8.255], [2.466, 7.739, 10.306], [7.486, 5.762, 8.489], [6.693, 7.176, 8.376], [5.198, 10.013, 5.852], [8.546, 0.294, 9.657], [8.448, 8.192, 6.288], [7.784, 5.139, 9.926], [8.39, 8.382, 11.584], [10.499, 6.681, 5.888], [5.989, 3.708, 5.165], [3.534, 3.417, 10.043], [10.404, 8.113, 9.637], [3.377, 1.341, 7.105], [10.283, 0.275, 14.793], [1.363, 6.176, 6.628], [8.849, 0.936, 14.672], [5.959, 2.256, 5.915], [5.821, 9.152, 13.683], [1.162, 3.162, 6.991], [6.44, 9.789, 6.873], [7.424, 5.376, 12.506], [1.108, 7.031, 9.716], [9.83, 10.409, 10.621], [8.837, 1.728, 7.135], [5.156, 6.067, 5.795], [8.263, 9.516, 8.691], [6.666, 4.734, 7.535], [5.213, 7.354, 8.993], [0.542, 6.808, 12.451], [4.788, 8.552, 5.249], [5.688, 3.996, 11.045], [4.815, 5.737, 9.256], [4.737, 2.256, 7.015], [7.398, 0.667, 10.743], [1.644, 3.34, 8.546], [6.424, 5.077, 5.941], [4.626, 8.056, 14.122], [7.985, 3.095, 11.702], [1.79, 6.264, 13.294], [3.081, 2.131, 16.709], [8.926, 6.031, 7.806], [8.643, 1.626, 8.743], [3.774, 10.405, 6.521], [4.381, 4.706, 10.43], [7.185, 4.462, 11.248], [4.245, 7.67, 7.752], [7.83, 5.786, 5.44], [4.987, 8.012, 10.454], [1.404, 4.589, 6.304], [0.46, 8.45, 12.165], [9.814, 8.789, 11.008], [8.938, 6.659, 6.295], [8.978, 0.225, 6.523], [8.362, 2.327, 15.39], [2.813, 1.052, 8.602], [0.653, 6.058, 10.957], [2.399, 2.338, 9.584], [1.648, 1.754, 10.844], [3.687, 7.419, 11.322], [6.34, 1.259, 13.016], [8.029, 9.513, 7.081], [2.451, 4.108, 15.154], [9.518, 1.846, 23.395], [4.27, 9.68, 22.294], [0.771, 8.241, 23.818], [6.019, 1.845, 23.396], [1.093, 3.928, 16.721], [9.518, 7.096, 23.394], [4.29, 9.922, 20.049], [2.52, 8.563, 22.002], [7.768, 9.683, 22.297], [2.519, 7.092, 23.391], [4.276, 4.891, 20.192], [0.766, 5.8, 23.761], [0.769, 4.429, 22.292], [9.604, 5.466, 19.727], [7.764, 5.802, 23.767], [2.464, 0.661, 19.686], [6.085, 10.025, 17.949], [7.77, 2.995, 23.821], [7.63, 10.381, 14.88], [6.019, 3.315, 22.006], [4.046, 1.906, 19.374], [7.77, 8.244, 23.822], [4.268, 8.241, 23.82], [7.768, 4.432, 22.295], [10.287, 4.951, 17.936], [7.647, 8.643, 18.232], [5.854, 0.674, 19.555], [7.684, 10.142, 20.089], [2.519, 3.313, 22.0], [4.267, 2.992, 23.82], [0.875, 8.365, 18.489], [7.764, 0.553, 23.77], [9.507, 0.593, 21.81], [8.716, 2.015, 18.588], [5.944, 7.639, 19.022], [0.771, 2.991, 23.819], [2.514, 0.588, 21.809], [2.37, 5.674, 19.668], [8.531, 6.886, 18.787], [2.761, 7.349, 18.594], [3.855, 2.423, 14.769], [0.853, 1.688, 19.41], [5.294, 5.186, 17.912], [0.314, 2.215, 16.629], [0.77, 9.679, 22.293], [9.518, 8.567, 22.006], [6.014, 0.592, 21.81], [0.766, 0.55, 23.762], [4.269, 4.43, 22.293], [2.516, 5.838, 21.808], [0.591, 6.927, 19.807], [7.722, 4.679, 20.18], [6.019, 7.093, 23.394], [6.013, 5.842, 21.808], [6.075, 5.771, 19.633], [9.56, 9.628, 18.26], [0.829, 9.75, 20.186], [4.269, 0.55, 23.765], [8.921, 1.269, 13.01], [6.02, 8.566, 22.006], [6.188, 2.306, 18.179], [9.507, 5.842, 21.809], [4.336, 3.31, 17.826], [9.674, 0.608, 19.637], [9.519, 3.317, 22.006], [2.519, 1.843, 23.393], [9.203, 6.19, 16.618], [4.269, 5.799, 23.764], [3.572, 3.415, 13.025], [7.98, 5.754, 14.971], [0.826, 4.468, 20.268], [4.264, 8.695, 17.8], [5.511, 6.704, 14.088], [2.306, 9.938, 17.945], [5.173, 3.578, 15.873], [2.33, 1.145, 14.22], [0.6, 3.432, 13.088], [7.541, 7.663, 16.531], [1.49, 0.597, 16.131], [9.686, 6.404, 13.179], [2.594, 4.421, 18.092], [7.634, 7.336, 13.341], [0.829, 1.277, 12.684], [7.789, 4.51, 17.202], [7.777, 2.748, 17.265], [0.133, 7.578, 16.856], [4.082, 8.313, 15.615], [6.059, 5.57, 15.902], [9.131, 4.344, 13.782], [2.136, 4.426, 13.402], [10.368, 4.931, 15.456], [5.019, 0.779, 15.134]]}, "notes_on_the_results": {"known_limit": "Where our DFT code holds a lanthanide's 4f shell in the core, it uses pslibrary's PAW files with an added f projector. That projector was set by agreement with VASP, so a repeat in VASP isn't wholly independent. "}, "run_times": ["melt and quench of 2 cells with the learned potential PET-MAD, 64 runs (165 atoms): 2,099 to 6,058 s each on 4 vCPUs (AMD EPYC, Intel Xeon).", "r²SCAN relaxation in our DFT code, 128 runs (165 atoms): 140 to 911 s each on 16 vCPUs (AMD EPYC, Intel Xeon).", "HSE06 single point in our DFT code, 4 runs (165 atoms): 481 to 736 s each on 16 vCPUs (AMD EPYC)."]}